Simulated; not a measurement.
{"formula": "Mg2FeTaO6", "space_group": "P2_1/m", "property": "orbital make-up of the electronic states", "method": {"name": "r²SCAN+U (U = 2.5 eV on Fe), with Löwdin's projections of the states", "program": "our DFT code", "known_error": "In our tests on eleven compounds of Cr to Ni, VASP's U, which acts on other orbitals than our DFT code's, gave the d states 1 to 9 points more of the valence edge, in one made the lowest empty state another band's, and moved the d states' centre up by up to 0.4 eV and the anion's p down by up to 0.6 in the five where those were compared, while another choice of orbitals often changes a share by 10 to 60% of itself."}, "notes": ["Our DFT code projects the states on free atoms' orbitals, made orthogonal by Löwdin's method, and our own script averages over energy, so counts and shares are approximate.", "A shell's centre is the mean energy of the middle 80% of its filled states, over all its element's atoms, and its marks are the means around their 10% and 90% points. Its count includes its share of the bonds, so a formally empty shell has one too.", "What a shell has below the lowest energy that is counted, as in the 2s bands of N, O and F, is left out, so its count can be short.", "Energies are from the valence-band top, and states are counted down to −12 eV. A shell may have gaps between its marks, so its centre is a mean and needn't be a level. Weight in a distant band can pull a mark far out, and the centre too.", "The U lowers the filled states of the shell that it acts on and raises the empty ones, so these figures depend on its size.", "The shares of the highest filled and the lowest empty state are means over any states that are degenerate with them. Those within 0.3 eV can differ, since a flatter band nearby can outweigh that state.", "The rest of the states lies in shells that aren't named, such as most elements' outer s, or in no orbital, as between the atoms. Most metals' empty p shells aren't projected on, so their neighbours' counts and shares take in part of that weight.", "These states are calculated without spin–orbit coupling, which would split Ta 5d.", "The remaining notes are on the crystal's structure and ground state.", "In our tests on oxides, the gap in r²SCAN with a U missed measured ones by 0.5 eV on average, and was about as often too wide as too narrow.", "r²SCAN+U can choose the wrong magnetic order, or give one to a crystal that really has none."], "values": {"filled_shells": {"Fe 3d": {"electrons_per_atom": 5.6, "centre_eV": -5.66, "lower_mark_eV": -6.8, "upper_mark_eV": -1.8}, "Ta 5d": {"electrons_per_atom": 2.4, "centre_eV": -4.51, "lower_mark_eV": -6.0, "upper_mark_eV": -2.0}, "O 2p": {"electrons_per_atom": 5.2, "centre_eV": -2.84, "lower_mark_eV": -5.4, "upper_mark_eV": -1.0}}, "shares_within_0.3_eV_of_the_valence_band_top_percent": {"O 2p": 78, "Fe 3d": 17, "Ta 5d": 2, "the rest": 4}, "shares_within_0.3_eV_of_the_conduction_band_bottom_percent": {"Fe 3d": 87, "O 2p": 7, "Ta 5d": 4, "the rest": 1}, "shares_of_the_highest_filled_state_percent": {"O 2p": 80, "Fe 3d": 15, "the rest": 4}, "shares_of_the_lowest_empty_state_percent": {"Fe 3d": 86, "Ta 5d": 8, "O 2p": 4, "the rest": 1}}, "structure": {"cell": {"a": 5.144, "b": 7.525, "c": 5.356, "beta": 90.27}, "sites": [["Mg", "2e", 0.0113, 0.25, 0.4338], ["Mg", "2e", 0.5022, 0.25, 0.9603], ["Fe", "2a", 0, 0, 0], ["Ta", "2d", 0.5, 0, 0.5], ["O", "2e", 0.6319, 0.25, 0.5634], ["O", "2e", 0.8759, 0.25, 0.0689], ["O", "4f", 0.1824, 0.0676, 0.6764], ["O", "4f", 0.3294, 0.0675, 0.1865]], "relaxed_in": "r²SCAN+U (U = 2.5 eV on Fe)", "starting_structure": "a calculated one from the Alexandria database"}, "ground_state": {"method": "r²SCAN+U", "program": "our DFT code", "energy_above_hull_meV_per_atom": 101, "magnetic_order": "antiferromagnetic"}, "run_times": {"this_property": ["Our DFT code, r²SCAN+U single point with density of states (40 atoms, 60 k-points, 528-point k-mesh for the density of states, spin-polarised): 1.9 min on 16 vCPUs (AMD EPYC)."]}}